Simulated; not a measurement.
{"formula": "Mn2Fe4GeSi", "space_group": "R-3m", "property": "electric field gradients and quadrupole couplings", "method": {"name": "r²SCAN", "program": "dft", "known_error": "In our tests on 74 crystals, none a known magnet or with a U, 83 quadrupole couplings lay typically 10% from the measured ones, but small ones can be far off, and in four salts with nearly degenerate d orbitals Fe's Mössbauer splittings were mostly 1.6 to 3 times too large."}, "notes": ["The gradients are for atoms at rest. Vzz is the tensor's principal value of largest size. A coupling is the size of eQVzz/h, for the isotope's tabulated quadrupole moment Q (Stone, IAEA, INDC(NDS)-0833, 2021). A site's number counts its element's sites in the structure's order.", "The gradients are those of the magnetic state, whose order, uneven filling of the orbitals or slight distortion can give a site a gradient or an asymmetry that the structure's symmetry forbids. Where it makes a site's atoms differ, the largest is given. An NQR line leaves out the hyperfine field of that order, which would split it.", "The remaining notes are on the crystal's structure and ground state.", "r²SCAN puts the magnetic metals Cr, Fe and Co too low in energy beside many of their compounds, so one that has been made can seem unstable, most of all where that element is among its competing phases.", "A non-collinear magnetic order, of which none was calculated, may be lower.", "r²SCAN can give a metal moments that are too large, or that the real one lacks, and can choose the wrong order."], "caution": "Some of these results are doubtful; see the notes after them.", "structure": {"cell": {"a": 4.038, "c": 19.811}, "sites": [["Mn", "6c", 0, 0, 0.2471], ["Fe", "6c", 0, 0, 0.1254], ["Fe", "6c", 0, 0, 0.3763], ["Ge", "3a", 0, 0, 0], ["Si", "3b", 0, 0, 0.5]], "relaxed_in": "r²SCAN", "starting_structure": "a calculated one from the Materials Project"}, "values": {"sites": {"Mn": {"Vzz_1e21_V_per_m2": 0.78, "asymmetry": 0.64, "Vzz_axis": "at 48° to its shortest bond (to Fe)", "isotope": "55Mn", "quadrupole_coupling_size_MHz": 6.24, "highest_NQR_line_MHz": 1.75}, "Fe1": {"Vzz_1e21_V_per_m2": 3.82, "asymmetry": 0.24}, "Fe2": {"Vzz_1e21_V_per_m2": 2.9, "asymmetry": 0.95}, "Ge": {"Vzz_1e21_V_per_m2": -1.07, "asymmetry": 0.99, "isotope": "73Ge", "quadrupole_coupling_size_MHz": 5.09, "highest_NQR_line_MHz": 0.776}, "Si": {"Vzz_1e21_V_per_m2": 0.81, "asymmetry": 0.07}}}, "ground_state": {"method": "r²SCAN", "program": "dft", "energy_above_hull_meV_per_atom": 110, "magnetic_order": "antiferromagnetic"}, "notes_on_the_results": {"notes": ["By Löwdin's projections, Mn's d orbitals hold 5.79 electrons, and dxy + dx²−y² − (dxz + dyz)/2 − dz² is +0.06, with z along the axis of Vzz. These counts move charge from anions to cations, so they compare only between sites with like neighbours, and to about 0.03 electron. A positive imbalance makes Vzz more positive, but uneven p orbitals, which aren't counted, often outweigh it.", "At Fe1, Fe2, Ge and Si, a coarser mesh of k-points may change the gradient by up to a quarter, or by 0.04 × 10²¹ V/m² where it is small.", "Where the asymmetry is near 1, Vzz's sign and axis say little.", "The remaining notes are on the crystal's structure and ground state.", "In its magnetic order, a distortion strains the crystal by up to 1.2% and shifts atoms by up to 0.06 Å, which is averaged out in the structure that is given."]}, "run_times": {"this_property": ["r²SCAN single point with electric field gradients, 2 runs (16 atoms, spin-polarised): 52 s (432 k-points) and 82 s (960 k-points) on 16 vCPUs (AMD EPYC).", "r²SCAN single point (16 atoms, 432 k-points, spin-polarised): 56 s on 16 vCPUs (AMD EPYC).", "Together these used 51 vCPU-minutes."]}}